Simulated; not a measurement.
{"formula": "Mg3NiO4", "space_group": "Cmmm", "property": "altermagnetism and spin splitting", "method": {"name": "r²SCAN+U (U = 2.4 eV on Ni)", "program": "dft", "known_error": "Its classing of a given order agreed with a second analysis for all 137 antiferromagnets in our tests, so it is as sure as the calculated order and structure."}, "notes": ["These values belong to the calculated collinear order, which may well not be the real one, and another order would have others.", "In the calculated order, spins are parallel out to 2.97 Å, and opposed in all of the Ni–Ni pairs at 5.14 Å and in 2/3 at 5.94 Å. The real crystal's pattern can be another.", "The remaining notes are on the crystal's structure and ground state.", "In our tests on oxides of divalent Mn or Ni, the gap in r²SCAN with a U was mostly too narrow, by up to 1.8 eV.", "r²SCAN+U can choose the wrong magnetic order, or give one to a crystal that really has none."], "values": {"is_altermagnet": false, "largest_spin_moment_within_a_sphere_μB": 1.69}, "structure": {"cell": {"a": 5.927, "b": 8.39, "c": 2.973}, "sites": [["Mg", "2a", 0, 0, 0], ["Mg", "4f", 0.25, 0.25, 0.5], ["Ni", "2b", 0.5, 0, 0], ["O", "4h", 0.2478, 0, 0.5], ["O", "4i", 0, 0.2484, 0]], "relaxed_in": "r²SCAN+U (U = 2.4 eV on Ni)", "starting_structure": "a calculated one from the Open Quantum Materials Database"}, "ground_state": {"method": "r²SCAN+U", "program": "dft", "energy_above_hull_meV_per_atom": 8, "magnetic_order": "antiferromagnetic"}, "notes_on_the_results": {"notes": ["It isn't an altermagnet, since a translation takes one spin's atoms to the other's, which makes the two spins' bands the same at every k-point. None of the orders that were searched is one.", "The remaining notes are on the crystal's structure and ground state.", "The crystal lies 8 meV per atom above another structure of this formula, one from the Materials Project in space group Pm-3m."]}}